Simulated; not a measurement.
{"material": "amorphous SiO₂/largely crystalline HfO₂ with an oxide layer of 75% Yb and 25% Ti", "family": "dipole layers between amorphous silica and largely crystalline hafnia", "design": {"dopant": "Ti", "codopant": "Yb", "share": 75}, "added_cations_1e14_per_cm2": {"Ti": 1.81, "Yb": 5.44}, "method": "Learned potentials made this structure. NEP89 quenched the two films, and PET-MAD relaxed them, and then, with every mass set to 25 u, melted the middle of the stack at 5000 K, held it at 3200 K for 4.5 ps, cooled it to 1400 K in 9 ps and then to 100 K, and relaxed it. r²SCAN in VASP at 420 eV (PAW, Γ point, dipole correction) then relaxed it for up to 12 steps, towards 0.12 eV/Å. Atoms tagged 0 stayed where the potentials put them, and those tagged 2 moved as one body. A threshold shift is the vacuum step of a blank, which is the same stack with a layer of HfO₂, less this stack's. The learned potential is poor for open 4f shells, so it melted Lu in place of Yb, and only the DFT relaxation tells the two apart. There Yb is trivalent, with its 4f electrons held in the core, so their levels are left out of the gap. Our DFT code has no PAW file of Eu, Gd or Yb with 4f in the core, so VASP calculated these cells. The undoped ones are our DFT code's.", "check_against_measurements": "This method missed its check: for six elements, differences between mean shifts were 0.32 V off, where 0.25 was allowed and predicting no change gives 0.44. That supports a large change's direction, and not its size. The other quantities are unchecked. Measured with Ti alone, in other stacks: about +0.25 V for 1 nm of its oxide (Maeng et al., Applied Physics Letters 96, 082905, 2010). No measured shift was compared for Yb.", "limits": "There is no silicon channel, gate metal or fixed charge, and the layer was put at the interface by hand. The potentials have no explicit long-range electrostatics. PET-MAD's energies favour large dipoles more than r²SCAN's do, so it probably exaggerates differences between layers. The slab's free faces can set its gap. The melt's height is fixed by an assumed volume for each oxide, which the added thickness mostly repeats.", "note": "This is one small glass. Its step scatters from glass to glass by 0.6 to 1.2 V, depending on the layer, so only the mean of many is a prediction. A state's shares are of its weight inside VASP's PAW spheres, and another division would give other shares.", "zero_of_the_shifts": "The blank only adds HfO₂ to HfO₂, which should shift nothing, yet its vacuum step lies 0.26 ± 0.05 V from that of the stack with no layer, for an unknown cause. So the zero of these shifts is unsure by about that much, and those from the blank were mostly more negative than the measured ones. This layer's mean shift is negative from the blank and positive from the stack with no layer, so the calculation doesn't show which way it moves a threshold.", "threshold_shift_of_all_cells_V": {"mean": -0.137, "standard_error": 0.068, "cells": 126, "mean_from_the_stack_with_no_layer": 0.123}, "r2SCAN": {"vacuum_step_hafnia_less_silica_eV": -0.597, "slab_gap_eV": 3.358, "highest_filled_state_shares": {"O": 0.86, "Si": 0.0, "Hf": 0.14, "Ti": 0.0, "Yb": 0.0}, "lowest_empty_state_shares": {"O": 0.12, "Si": 0.01, "Hf": 0.0, "Ti": 0.84, "Yb": 0.03}, "threshold_shift_V": -1.079, "largest_force_left_eV_per_angstrom": 0.163, "dopants": {"Ti": {"effective_coordination_number": 3.95, "oxygen_bond_angstrom": 1.85, "share_of_its_oxygens_on_Si": 0.33, "share_of_its_oxygens_on_Hf": 0.44}, "Yb": {"effective_coordination_number": 5.16, "oxygen_bond_angstrom": 2.223, "share_of_its_oxygens_on_Si": 0.46, "share_of_its_oxygens_on_Hf": 0.5}}, "Si_O_Si_bridges": 41, "oxygens_on_one_Si": 14, "O_O_bonds": 0}, "structure_from_the_learned_potentials": {"cell_angstrom": [10.5, 10.5, 29.0], "elements": "O O O O Si O O Si Si Si O O Si O O O O Si Si O O O O O Si Si O Si O O O O O Si Si Si O Si Si Si Si O O O O O O Si O O O O O O O O O O Si Si Si O O Si O O Si O O O Si O O O Hf O O Hf O O O Hf O O Hf O Hf Hf O O O O Hf Hf Hf O O O Hf Hf O O O O O O O Hf Hf Hf Hf O O Hf Hf O O O O Hf O O Hf Hf O Hf O Hf O O O Hf O O O O O O Hf O O O O O O O O O Ti O O Yb O O O O O Yb Yb O Yb Yb Ti Yb O", "tags": "010010111110011101101110100110101000000001110010011010100001000001101110212112121222212221121112211222222211111112221111121121121212121222221211111111111111111111111", "positions_angstrom": [[6.782, 2.084, 7.425], [7.357, 5.716, 9.983], [2.41, 1.189, 8.222], [6.141, 0.869, 5.185], [3.651, 8.511, 13.702], [6.708, 7.78, 6.454], [8.149, 5.004, 13.21], [7.644, 1.147, 13.308], [10.385, 4.928, 9.715], [6.96, 6.063, 13.655], [1.304, 4.676, 10.487], [4.824, 8.987, 5.306], [7.979, 6.825, 6.872], [0.678, 5.073, 13.185], [4.515, 5.897, 10.193], [4.189, 7.489, 12.537], [10.348, 5.186, 8.107], [2.257, 0.574, 9.684], [8.347, 6.963, 9.764], [9.706, 1.882, 7.828], [1.15, 1.518, 10.336], [7.317, 7.587, 13.206], [9.777, 6.314, 10.298], [5.014, 4.557, 7.622], [4.676, 2.101, 10.294], [10.426, 5.354, 6.492], [1.465, 5.712, 6.04], [10.234, 2.081, 10.922], [2.036, 9.489, 9.348], [2.702, 5.34, 8.318], [9.594, 3.559, 10.291], [10.083, 3.88, 5.935], [0.032, 2.194, 12.475], [9.359, 0.531, 8.662], [7.016, 2.098, 5.812], [4.957, 0.007, 5.914], [5.346, 5.989, 5.364], [6.513, 0.741, 8.282], [1.21, 9.049, 7.946], [5.143, 7.518, 5.974], [9.977, 2.309, 6.281], [5.828, 5.497, 12.48], [7.804, 10.167, 12.63], [2.039, 8.409, 14.134], [9.336, 6.486, 5.996], [7.905, 10.429, 8.301], [3.6, 0.897, 10.581], [2.366, 6.455, 7.191], [0.948, 1.643, 5.946], [5.146, 2.586, 11.756], [5.972, 1.348, 9.674], [7.331, 5.355, 7.061], [8.028, 8.251, 10.73], [8.602, 1.874, 5.472], [4.067, 3.378, 9.55], [1.222, 7.476, 7.736], [6.362, 3.542, 5.412], [3.753, 7.246, 6.837], [2.174, 0.802, 6.626], [4.406, 6.03, 11.844], [5.979, 4.816, 6.342], [10.334, 9.829, 8.221], [5.356, 10.391, 7.511], [4.13, 4.898, 8.939], [1.809, 9.721, 6.598], [3.639, 10.061, 13.154], [1.701, 5.343, 11.913], [3.577, 0.885, 5.806], [9.265, 0.957, 10.222], [3.247, 4.973, 12.281], [8.201, 8.638, 12.312], [8.545, 7.534, 8.192], [7.631, 5.56, 21.988], [3.325, 2.003, 14.091], [2.379, 6.68, 22.285], [2.379, 7.079, 19.955], [0.933, 2.227, 15.282], [9.381, 1.428, 22.286], [9.384, 6.954, 20.176], [7.629, 8.087, 21.796], [4.087, 6.92, 17.835], [4.129, 4.096, 23.385], [4.121, 2.839, 21.802], [5.88, 8.052, 23.748], [2.379, 1.431, 22.286], [7.775, 6.045, 17.861], [5.881, 6.678, 22.28], [4.129, 9.345, 23.383], [2.382, 5.246, 23.815], [0.621, 1.483, 18.025], [2.381, 1.82, 20.047], [0.626, 8.086, 21.799], [7.66, 7.54, 19.14], [2.185, 0.194, 18.384], [4.229, 2.863, 19.682], [5.883, 5.244, 23.808], [0.628, 2.837, 21.804], [1.145, 9.895, 19.84], [4.703, 9.328, 16.83], [5.881, 1.428, 22.285], [9.38, 2.801, 23.756], [2.377, 8.053, 23.754], [5.88, 10.492, 23.811], [2.381, 10.494, 23.812], [4.129, 0.314, 21.992], [7.629, 2.836, 21.8], [5.382, 3.211, 15.963], [0.503, 7.24, 13.498], [7.635, 2.609, 19.604], [0.463, 2.689, 19.625], [4.361, 7.882, 19.577], [2.902, 0.091, 16.326], [10.447, 10.118, 15.658], [0.63, 9.342, 23.383], [7.63, 9.341, 23.381], [9.381, 10.491, 23.813], [9.414, 3.842, 16.163], [3.92, 9.676, 18.789], [5.958, 6.825, 20.17], [10.395, 8.413, 16.644], [9.155, 3.96, 19.295], [7.63, 0.312, 21.994], [2.405, 5.661, 18.173], [9.585, 5.054, 17.676], [9.379, 8.05, 23.751], [0.548, 8.084, 19.597], [0.474, 6.571, 17.912], [7.632, 4.094, 23.381], [5.887, 1.671, 20.188], [9.379, 5.244, 23.81], [5.96, 3.625, 18.565], [0.63, 4.093, 23.387], [3.434, 4.613, 19.468], [5.879, 2.804, 23.753], [9.224, 8.659, 18.247], [0.63, 0.31, 21.993], [0.632, 5.558, 21.994], [2.379, 2.803, 23.758], [9.382, 6.677, 22.281], [4.121, 8.088, 21.798], [9.326, 1.577, 20.171], [4.129, 5.562, 21.993], [7.726, 1.84, 17.731], [6.067, 1.099, 13.801], [0.988, 4.138, 18.308], [3.255, 4.831, 16.561], [1.517, 8.79, 17.689], [9.746, 8.478, 12.736], [5.862, 2.047, 17.179], [6.374, 5.927, 15.115], [3.93, 1.958, 17.877], [9.765, 3.494, 13.97], [1.618, 6.94, 11.842], [4.497, 8.395, 15.068], [6.104, 8.513, 18.209], [7.884, 2.348, 12.264], [10.191, 6.953, 15.317], [7.253, 4.129, 11.408], [5.498, 5.265, 16.885], [8.573, 1.562, 14.567], [2.959, 2.815, 16.043], [1.706, 0.325, 14.582], [4.496, 1.26, 13.025], [9.597, 1.556, 16.442], [5.776, 0.362, 16.489]]}, "structure_after_r2SCAN": {"cell_angstrom": [10.5, 10.5, 29.0], "elements": "O O O O Si O O Si Si Si O O Si O O O O Si Si O O O O O Si Si O Si O O O O O Si Si Si O Si Si Si Si O O O O O O Si O O O O O O O O O O Si Si Si O O Si O O Si O O O Si O O O Hf O O Hf O O O Hf O O Hf O Hf Hf O O O O Hf Hf Hf O O O Hf Hf O O O O O O O Hf Hf Hf Hf O O Hf Hf O O O O Hf O O Hf Hf O Hf O Hf O O O Hf O O O O O O Hf O O O O O O O O O Ti O O Yb O O O O O Yb Yb O Yb Yb Ti Yb O", "tags": "010010111110011101101110100110101000000001110010011010100001000001101110212112121222212221121112211222222211111112221111121121121212121222221211111111111111111111111", "positions_angstrom": [[6.782, 2.084, 7.425], [7.36, 5.672, 9.913], [2.41, 1.189, 8.222], [6.141, 0.869, 5.185], [3.626, 8.547, 13.573], [6.708, 7.78, 6.454], [8.156, 4.951, 13.138], [7.621, 1.157, 13.196], [10.379, 4.9, 9.709], [7.01, 6.049, 13.595], [1.31, 4.613, 10.442], [4.824, 8.987, 5.306], [7.979, 6.825, 6.872], [0.712, 5.086, 13.096], [4.549, 5.911, 10.148], [4.186, 7.53, 12.419], [10.348, 5.186, 8.107], [2.249, 0.573, 9.686], [8.337, 6.936, 9.748], [9.706, 1.882, 7.828], [1.127, 1.5, 10.328], [7.446, 7.564, 13.198], [9.762, 6.282, 10.304], [5.014, 4.557, 7.622], [4.664, 2.128, 10.262], [10.426, 5.354, 6.492], [1.465, 5.712, 6.04], [10.202, 2.058, 10.925], [2.05, 9.487, 9.34], [2.702, 5.34, 8.318], [9.584, 3.534, 10.275], [10.083, 3.88, 5.935], [0.022, 2.151, 12.474], [9.359, 0.531, 8.662], [7.016, 2.098, 5.812], [4.957, 0.007, 5.914], [5.346, 5.989, 5.364], [6.513, 0.741, 8.282], [1.21, 9.049, 7.946], [5.143, 7.518, 5.974], [9.977, 2.309, 6.281], [5.867, 5.553, 12.416], [7.804, 10.144, 12.61], [2.017, 8.419, 13.982], [9.336, 6.486, 5.996], [7.905, 10.429, 8.301], [3.589, 0.931, 10.586], [2.366, 6.455, 7.191], [0.948, 1.643, 5.946], [5.15, 2.659, 11.7], [5.947, 1.351, 9.657], [7.331, 5.355, 7.061], [7.974, 8.219, 10.694], [8.602, 1.874, 5.472], [4.02, 3.374, 9.51], [1.222, 7.476, 7.736], [6.362, 3.542, 5.412], [3.753, 7.246, 6.837], [2.174, 0.802, 6.626], [4.437, 6.057, 11.793], [5.979, 4.816, 6.342], [10.334, 9.829, 8.221], [5.356, 10.391, 7.511], [4.13, 4.898, 8.939], [1.809, 9.721, 6.598], [3.588, 10.092, 13.022], [1.745, 5.325, 11.832], [3.577, 0.885, 5.806], [9.262, 0.917, 10.221], [3.293, 4.975, 12.217], [8.237, 8.641, 12.253], [8.545, 7.534, 8.192], [7.587, 5.561, 21.737], [3.261, 2.029, 13.962], [2.336, 6.68, 22.034], [2.333, 7.08, 19.716], [0.88, 2.268, 15.138], [9.338, 1.428, 22.035], [9.345, 6.932, 19.93], [7.585, 8.087, 21.545], [4.045, 6.937, 17.623], [4.085, 4.096, 23.134], [4.077, 2.84, 21.551], [5.836, 8.053, 23.497], [2.335, 1.431, 22.035], [7.715, 6.053, 17.715], [5.838, 6.679, 22.029], [4.085, 9.346, 23.132], [2.338, 5.246, 23.564], [0.622, 1.524, 17.81], [2.346, 1.822, 19.825], [0.583, 8.086, 21.548], [7.605, 7.568, 18.966], [2.12, 0.182, 18.164], [4.191, 2.861, 19.459], [5.839, 5.245, 23.558], [0.584, 2.837, 21.553], [1.066, 9.9, 19.603], [4.658, 9.36, 16.661], [5.837, 1.429, 22.034], [9.337, 2.801, 23.506], [2.333, 8.053, 23.503], [5.836, 10.493, 23.56], [2.337, 10.495, 23.562], [4.085, 0.314, 21.742], [7.585, 2.837, 21.55], [5.309, 3.251, 15.781], [0.518, 7.262, 13.322], [7.599, 2.592, 19.394], [0.42, 2.687, 19.422], [4.32, 7.894, 19.358], [2.853, 0.098, 16.133], [10.38, 10.151, 15.491], [0.586, 9.342, 23.133], [7.587, 9.341, 23.131], [9.337, 10.492, 23.562], [9.402, 3.857, 16.079], [3.846, 9.677, 18.581], [5.907, 6.826, 19.941], [10.327, 8.422, 16.434], [9.108, 3.932, 19.117], [7.587, 0.312, 21.744], [2.361, 5.684, 17.962], [9.535, 5.087, 17.567], [9.335, 8.05, 23.5], [0.502, 8.082, 19.365], [0.432, 6.598, 17.673], [7.588, 4.095, 23.13], [5.842, 1.664, 19.953], [9.335, 5.244, 23.56], [5.945, 3.621, 18.361], [0.587, 4.093, 23.137], [3.463, 4.622, 19.185], [5.835, 2.804, 23.502], [9.164, 8.656, 18.028], [0.587, 0.31, 21.742], [0.588, 5.559, 21.744], [2.335, 2.804, 23.507], [9.338, 6.678, 22.031], [4.077, 8.089, 21.548], [9.288, 1.564, 19.938], [4.085, 5.563, 21.743], [7.695, 1.824, 17.535], [6.038, 1.104, 13.676], [0.943, 4.198, 18.196], [3.17, 4.858, 16.348], [1.446, 8.81, 17.464], [9.821, 8.541, 12.54], [5.832, 2.059, 16.968], [6.399, 5.917, 15.043], [3.9, 1.961, 17.673], [9.826, 3.536, 13.935], [1.653, 6.916, 11.689], [4.491, 8.418, 14.918], [6.048, 8.552, 18.044], [7.861, 2.275, 12.068], [10.14, 6.986, 15.084], [7.235, 4.097, 11.351], [5.445, 5.263, 16.764], [8.526, 1.649, 14.442], [2.9, 2.836, 15.907], [1.625, 0.371, 14.4], [4.455, 1.285, 12.915], [9.547, 1.554, 16.309], [5.743, 0.37, 16.293]]}, "run_times": ["melt and quench of 2 cells with the learned potential PET-MAD, 64 runs (165 atoms): 2,220 to 6,643 s each on 4 vCPUs (AMD EPYC, Intel Xeon).", "r²SCAN relaxation in VASP, 127 runs (165 atoms): 1,233 to 15,288 s each on 16 vCPUs (AMD EPYC, Intel Xeon).", "HSE06 single point in VASP, 4 runs (165 atoms): 1,239 to 1,842 s each on 16 vCPUs (AMD EPYC, Intel Xeon)."]}